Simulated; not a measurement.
{"formula": "Y8BSe4S3", "space_group": "R-3m", "property": "Bader charges", "method": {"name": "r²SCAN, with Bader's analysis of the density", "program": "our DFT code", "known_error": "In our tests on over 100 crystals, our DFT code's and VASP's mean charges of an element differed by 0.01 e in the median, and by about 0.3 e at most, in perchlorates, where our DFT code's match a calculation with all the electrons."}, "notes": ["Sites are numbered by element in the order of the structure's list, and are given only where an element's atoms differ by 0.05 e or more.", "A Bader charge is not an oxidation state: in a salt it's usually smaller, and in an alloy it also counts how the atoms share the space.", "Our own script averages the atoms' charges, and gives any maximum of the density on a bond between two like atoms of a non-metal or metalloid to those atoms.", "Electrons between the atoms, as in an electride, count as an atom's unless the density has a maximum there."], "structure": {"cell": {"a": 7.921, "c": 19.849}, "sites": [["Y", "6c", 0, 0, 0.2571], ["Y", "18h", 0.1563, 0.8437, 0.0733], ["B", "3a", 0, 0, 0], ["Se", "3b", 0, 0, 0.5], ["Se", "9d", 0.5, 0, 0.5], ["S", "9e", 0.5, 0, 0]], "relaxed_in": "r²SCAN", "starting_structure": "a calculated one from the Alexandria database"}, "values": {"mean_charges_e": {"Y": 1.73, "B": -2.57, "Se": -1.53, "S": -1.72}, "charges_of_unlike_sites_e": {"Se1": -1.47, "Se2": -1.55}, "mean_basin_volumes_Å3": {"Y": 15.7, "B": 25.5, "Se": 31.7, "S": 27.3}}, "ground_state": {"method": "r²SCAN", "program": "our DFT code", "energy_above_hull_meV_per_atom": 0, "magnetic_order": "none"}, "run_times": {"this_property": ["Our DFT code, r²SCAN single point with Bader charges (16 atoms, 700 k-points): 21 s on 16 vCPUs (AMD EPYC)."]}}